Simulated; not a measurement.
{"formula": "In3SnI5", "space_group": "P2_1/c", "property": "orbital make-up of the electronic states", "method": {"name": "r²SCAN+rVV10, with Löwdin's projections of the states", "program": "our DFT code", "known_error": "In our tests on 61 crystals, our DFT code and VASP agreed within 0.05 eV on a centre and 1 point on a share nine times in ten, but another choice of orbitals often changes a share by 10 to 60% of itself, and typically moves a centre by 0.1 eV, or by 0.3 for an early metal's d and 0.7 for a metal's p."}, "notes": ["Our DFT code projects the states on free atoms' orbitals, made orthogonal by Löwdin's method, and our own script averages over energy, so counts and shares are approximate.", "A shell's centre is the mean energy of the middle 80% of its filled states, over all its element's atoms, and its marks are the means around their 10% and 90% points. Its count includes its share of the bonds, so a formally empty shell has one too.", "Energies are from the valence-band top, and states are counted down to −17 eV. A shell may have gaps between its marks, so its centre is a mean and needn't be a level. Weight in a distant band can pull a mark far out, and the centre too.", "The shares of the highest filled and the lowest empty state are means over any states that are degenerate with them. Those within 0.3 eV can differ, since a flatter band nearby can outweigh that state.", "The rest of the states lies in shells that aren't named, such as most elements' outer s, or in no orbital, as between the atoms.", "These states are calculated without spin–orbit coupling, which would split I 5p, In 5p and Sn 5p.", "The remaining notes are on the crystal's structure and ground state.", "The gap of a halide in r²SCAN+rVV10 is typically 25 to 35% too narrow, by our tests."], "structure": {"cell": {"a": 8.753, "b": 8.908, "c": 17.487, "beta": 99.38}, "sites": [["In", "4e", 0.1134, 0.1051, 0.2521], ["In", "4e", 0.215, 0.0467, 0.5267], ["In", "4e", 0.3791, 0.6733, 0.7503], ["Sn", "4e", 0.2961, 0.0328, 0.9161], ["I", "4e", 0.0153, 0.705, 0.6058], ["I", "4e", 0.1269, 0.7205, 0.8869], ["I", "4e", 0.251, 0.0358, 0.7403], ["I", "4e", 0.381, 0.1298, 0.1067], ["I", "4e", 0.4605, 0.15, 0.4002]], "relaxed_in": "r²SCAN+rVV10", "starting_structure": "a calculated one from the Materials Project"}, "values": {"filled_shells": {"In 5s": {"electrons_per_atom": 1.9, "centre_eV": -2.94, "lower_mark_eV": -5.0, "upper_mark_eV": -0.4}, "In 5p": {"electrons_per_atom": 1.1, "centre_eV": null, "lower_mark_eV": null, "upper_mark_eV": -1.2}, "Sn 5s": {"electrons_per_atom": 2.0, "centre_eV": -5.65, "lower_mark_eV": -7.8, "upper_mark_eV": -0.6}, "Sn 5p": {"electrons_per_atom": 1.7, "centre_eV": null, "lower_mark_eV": null, "upper_mark_eV": -1.6}, "I 5p": {"electrons_per_atom": 5.2, "centre_eV": -2.16, "lower_mark_eV": -4.2, "upper_mark_eV": -0.7}}, "shares_within_0.3_eV_of_the_valence_band_top_percent": {"I 5p": 56, "In 5s": 32, "Sn 5s": 7, "In 5p": 3, "Sn 5p": 2, "the rest": 1}, "shares_within_0.3_eV_of_the_conduction_band_bottom_percent": {"In 5p": 46, "Sn 5p": 31, "I 5p": 9, "In 5s": 2, "the rest": 11}, "shares_of_the_highest_filled_state_percent": {"I 5p": 52, "In 5s": 38, "Sn 5s": 6, "In 5p": 2, "Sn 5p": 1, "the rest": 1}, "shares_of_the_lowest_empty_state_percent": {"In 5p": 43, "Sn 5p": 35, "I 5p": 8, "In 5s": 2, "Sn 5s": 1, "the rest": 11}}, "ground_state": {"method": "r²SCAN+rVV10", "program": "our DFT code", "energy_above_hull_meV_per_atom": 8, "magnetic_order": "none"}, "notes_on_the_results": {"notes": ["Part of In 5p lies far down, among the s bands, which pull its lower mark down to −12.5 eV, and can pull its centre too, which comes out at −3.99 eV, so neither is given as a value.", "Part of Sn 5p lies far down, among the s bands, which pull its lower mark down to −11.1 eV, and can pull its centre too, which comes out at −3.72 eV, so neither is given as a value."]}, "run_times": {"this_property": ["Our DFT code, r²SCAN+rVV10 single point with density of states (36 atoms, 3×3×3 k-mesh, 196-point k-mesh for the density of states): 6.0 min on 16 vCPUs (AMD EPYC)."]}}